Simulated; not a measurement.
{"formula": "ScPd4Zn3", "space_group": "R-3m", "property": "relaxed structure and formation energy", "method": {"name": "r²SCAN", "program": "dft", "known_error": "On alloys and other crystals with few anions or none in our tests, it missed measured formation enthalpies by 0.05 eV per atom and volumes by 1.5% on average. Its competing phases and elements may have used any of our builds. Put on one zero, their energies agreed within 0.13 meV per atom in nine of ten, but about one magnetic run in fifty ended in another state."}, "notes": ["A learned potential took the relaxation's first steps, and DFT finished it. No distortion of lower symmetry was looked for, except any that an order of spins or orbitals brings, so the crystal may be unstable against one.", "The hull is built from a list of measured and predicted phases of these elements, in the same method. Most of those were relaxed by a learned potential and then loosely by DFT, which in a few left the potential's cell as it was.", "In our tests the cohesive energies of 22 transition metals missed by 0.4 eV per atom on average, and a compound carries its elements' errors in proportion.", "The states at the Fermi level are averaged over about 0.1 eV.", "A label such as Pd1 counts that element's sites, in the structure's order.", "The formation energy is relative to hcp Sc (ferromagnetic in r²SCAN, unlike the real metal; the moments lower that metal by about 40 meV per Sc atom), fcc Pd (ferromagnetic in r²SCAN, unlike the real metal; the moments lower that metal by about 10 meV per Pd atom) and hcp Zn.", "Our list of phases has no other structure of this formula, so none was compared."], "caution": "Some of these results are doubtful; see the notes after them.", "values": {"formation_energy_eV_per_atom": -0.685, "energy_above_hull_meV_per_atom": 18, "cohesive_energy_eV_per_atom": 3.79, "band_gap_eV": 0.0, "states_at_fermi_level_per_eV_per_atom": 0.47, "unenhanced_sommerfeld_coefficient_mJ_per_K2_per_mol_of_atoms": 1.11, "density_g_per_cm3": 9.35, "volume_Å3_per_atom": 14.81, "magnetic_order": "none", "dimensions_of_bonding": 3, "is_polar": false, "nearest_neighbours_Å": {"Pd–Zn": 2.56, "Sc–Pd": 2.72}, "neighbours": {"Sc": "8 Pd at 2.72 Å and 6 Zn at 3.08 Å", "Pd1": "7 Zn (1 at 2.63, 3 at 2.67 and 3 at 2.71 Å), 1 Sc at 2.72 Å and 6 Pd (3 at 3.03 and 3 at 3.06 Å)", "Pd2": "5 Zn (1 at 2.56, 3 at 2.64 and 1 at 2.75 Å), 3 Sc at 2.72 Å and 3 Pd at 3.06 Å", "Zn1": "8 Pd (2 at 2.56 and 6 at 2.67 Å) and 6 Zn at 3.11 Å", "Zn2": "8 Pd at 2.63 to 2.75 Å, 3 Sc at 3.08 Å and 3 Zn at 3.11 Å"}, "lowest_mixture_of_other_formulas": [{"formula": "PdZn", "space_group": "P4/mmm", "share_of_atoms": 0.5, "formation_energy_eV_per_atom": -0.596, "structure_is_from": "the Materials Project"}, {"formula": "ScPd2Zn", "space_group": "I4/mmm", "share_of_atoms": 0.5, "formation_energy_eV_per_atom": -0.81, "structure_is_from": "OQMD"}], "energy_above_that_mixture_meV_per_atom": 18}, "structure": {"cell": {"a": 4.385, "c": 21.346}, "sites": [["Sc", "3a", 0, 0, 0], ["Pd", "6c", 0, 0, 0.1275], ["Pd", "6c", 0, 0, 0.3799], ["Zn", "3b", 0, 0, 0.5], ["Zn", "6c", 0, 0, 0.2509]], "relaxed_in": "r²SCAN", "before_relaxation": {"source": "a calculated one from the Alexandria database", "space_group": "R-3m", "cell": {"a": 4.431, "c": 21.588}, "sites": [["Sc", "3a", 0, 0, 0], ["Pd", "6c", 0, 0, 0.1272], ["Pd", "6c", 0, 0, 0.3799], ["Zn", "3b", 0, 0, 0.5], ["Zn", "6c", 0, 0, 0.251]]}}, "notes_on_the_results": {"notes": ["In a separate calculation of its elastic constants at 0 K, a strain lowered the structure's energy, so it came out mechanically unstable. These values are for it undistorted.", "No lower state came from starting with parallel spins."]}, "run_times": {"relaxation_and_ground_state": ["The learned potential PET-MAD, first guess at the structure, which DFT may not use (8 atoms): 11 s on 4 vCPUs (AMD EPYC).", "r²SCAN single point, 5 runs (8 atoms): from 8 s (256 k-points, light settings) to 19 s (864 k-points) on 4 vCPUs (AMD EPYC), summing to 69 s.", "r²SCAN relaxation, 2 runs (8 atoms): 6 s (392 k-points, 6 steps) and 11 s (864 k-points, 4 steps) on 16 vCPUs (AMD EPYC).", "r²SCAN single point with band energies (8 atoms, 392 k-points, bands at 180 k-points): 24 s on 4 vCPUs (AMD EPYC).", "Together these used 11 vCPU-minutes."]}}